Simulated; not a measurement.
{"formula": "NdTmS3", "space_group": "P2_1/m", "property": "band gap under pressure", "method": {"name": "r²SCAN, from cells of slightly less and more volume with the shape and atoms relaxed, at 0 K", "program": "our DFT code", "known_error": "In our tests of r²SCAN on nine mostly stiff crystals without moments, the gap's dE/d ln V was on average 1.0 eV from the measured one and its dE/dP 7 meV per GPa, though a soft crystal's error per GPa can be many times that; none of those tests used our PAW files with 4f in the core."}, "notes": ["With 4f held in the core, the band edges are those of the other electrons, and the real crystal may have a 4f level between them.", "The remaining notes are on the crystal's structure and ground state.", "A real form can lie above another if it is made at high pressure or temperature. DFT can also misrank two forms, as r²SCAN puts rutile above anatase, and hcp Co above bcc.", "Nd and Tm are calculated as trivalent, with their 4f electrons held in the core, so those moments and levels are left out. Their PAW files are pslibrary's, regenerated with an added f projector that was set by agreement with VASP.", "Tm's empty 4f level may really lie below the conduction band, and narrow the gap."], "structure": {"cell": {"a": 10.987, "b": 3.937, "c": 21.419, "beta": 101.37}, "sites": [["Nd", "2e", 0.0888, 0.25, 0.3631], ["Nd", "2e", 0.2015, 0.25, 0.0372], ["Nd", "2e", 0.307, 0.25, 0.2332], ["Nd", "2e", 0.6953, 0.25, 0.2663], ["Tm", "2e", 0.031, 0.25, 0.8514], ["Tm", "2e", 0.1805, 0.25, 0.5456], ["Tm", "2e", 0.4466, 0.25, 0.9165], ["Tm", "2e", 0.5226, 0.25, 0.5876], ["S", "2e", 0.0363, 0.25, 0.2289], ["S", "2e", 0.1267, 0.25, 0.663], ["S", "2e", 0.2549, 0.25, 0.8235], ["S", "2e", 0.364, 0.25, 0.4645], ["S", "2e", 0.4533, 0.25, 0.1344], ["S", "2e", 0.4955, 0.25, 0.7198], ["S", "2e", 0.6434, 0.25, 0.0139], ["S", "2e", 0.6575, 0.25, 0.4013], ["S", "2e", 0.7486, 0.25, 0.6731], ["S", "2e", 0.7964, 0.25, 0.865], ["S", "2e", 0.9152, 0.25, 0.537], ["S", "2e", 0.9417, 0.25, 0.0554]], "relaxed_in": "r²SCAN", "starting_structure": "a calculated one from the Materials Project"}, "values": {"gap_slope_with_pressure_meV_per_GPa": -37.3, "gap_slope_with_log_volume_eV": 3.11, "least_direct_gap_slope_with_log_volume_eV": 3.11, "hydrostatic_bulk_modulus_GPa": 83.3}, "ground_state": {"method": "r²SCAN", "program": "our DFT code", "energy_above_hull_meV_per_atom": 8, "band_gap_eV": 0.94, "magnetic_order_without_4f_moments": "none"}, "notes_on_the_results": {"notes": ["With 2% less and more volume (steps of 0.02 in ln V), and the shape and atoms relaxed, the pressure changes by +1.73 and −1.60 GPa, which is a bulk modulus of 83.3 GPa. Each 1% of volume changes a by 0.36%, b by 0.29% and c by 0.32%, and the angles too.", "The r²SCAN gap changes by −64 meV when squeezed and by +60 meV when stretched, so dE/d ln V is 3.11 eV and dE/dP is −37.3 meV per GPa.", "The gap stays direct, so the least direct gap has nearly the same slope.", "The remaining notes are on the crystal's structure and ground state.", "The crystal lies 8 meV per atom above another structure of this formula, one built by analogy with a form of NdLuS₃, in space group Cmcm.", "At its size, the gap in r²SCAN is typically 20 to 40% too narrow, by our tests, and can be under half the real one."]}, "run_times": {"this_property": ["Our DFT code, r²SCAN relaxation in a fixed cell, 7 runs (40 atoms, 48 k-points): from 53 s (3 steps) to 2.0 min (5 steps) on 16 vCPUs (Intel Xeon), summing to 9.3 min.", "Our DFT code, r²SCAN single point with band energies, 3 runs (40 atoms, 24 k-points, bands at 34 k-points): 20 to 39 s each on 16 vCPUs, summing to 87 s.", "Together these used 2.9 vCPU-hours."]}}